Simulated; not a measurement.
{"formula": "PbTe", "space_group": "Fm-3m", "property": "sound speeds, the Debye temperature, and rough estimates of the thermal conductivity", "method": {"name": "Christoffel's equation for sound, starting from the crystal as relaxed in LAK", "program": "VASP 6.6.1", "run_in": "LAK", "by_quantity": ["Debye temperature, longitudinal speed of sound, transverse speed of sound: LAK, from the elastic constants"], "in_general": "The elastic constants, from strained cells in the ground state's own method, give the speeds and the Debye temperature. Cahill's model gives the conductivity of a glass, and Slack's formula a rough one for the crystal, with no scattering calculated and the anharmonicity guessed from Poisson's ratio. In our test on 51 measured crystals, with r²SCAN's elastic constants, Slack's was typically off by a factor of 2.6, either way. The ground state's own program gives the stresses. Our own scripts fit the elastic constants to them, and apply the published formulas."}, "values": {"longitudinal_sound_speed_of_a_polycrystal_in_km/s": 3.0, "shear_sound_speed_of_a_polycrystal_in_km/s": 1.75, "Debye_mean_of_the_sound_speeds_in_km/s": 1.89, "highest_sound_speed_in_any_direction_in_km/s": 3.5, "lowest_sound_speed_in_any_direction_in_km/s": 1.42, "acoustic_impedance_of_a_polycrystal_in_MRayl": 22.1, "Debye_temperature_from_the_elastic_constants_in_K": 168, "least_lattice_thermal_conductivity_at_300_K_by_Cahill's_model_in_W/(m_K)": 0.31, "lattice_thermal_conductivity_at_300_K_by_Slack's_formula_in_W/(m_K)": 8.4}, "structure": {"cell": {"a": 6.712}, "sites": [["Pb", "4a", 0, 0, 0], ["Te", "4b", 0.5, 0.5, 0.5]], "relaxed_in": "LAK", "starting_structure": "a measured one from the Crystallography Open Database"}, "notes_on_the_results": {"notes": ["Sound, from the elastic constants by VASP's LAK: in a polycrystal 3.00 km/s lengthwise and 1.75 in shear, from a bulk modulus of 36.2 GPa, a shear modulus of 22.6 GPa and a density of 7.35 g/cm³. Its acoustic impedance is 22.1 MRayl.", "The three waves' speeds in km/s are 3.50, 1.42 and 1.42 along a. Over all directions they range from 1.42 to 3.50.", "Debye temperature: 168 K, from a mean speed of 1.89 km/s, which is over the single crystal's directions and weights the slowest waves most.", "Cahill's model gives 0.31 W/(m K) at 300 K for the conductivity that its lattice would have as a glass, which is roughly the least that it could have.", "Slack's formula gives 8.4 W/(m K) at 300 K, for 2 atoms in the primitive cell and a Grüneisen parameter of 1.46, which is only guessed from Poisson's ratio, 0.24. No scattering of phonons was calculated."]}, "run_times": {"this_calculation": ["The learned potential PET-OMat, finite-difference Hessian to precondition DFT's relaxation, 2 runs (2 atoms): 1 s each on 4 vCPUs (AMD EPYC).", "VASP, LAK relaxation in a fixed cell for the elastic constants, 2 runs (2 atoms, 6×6×6 k-mesh, 1 step): 31 to 38 s each on 4 vCPUs.", "Together these used 4.7 vCPU-minutes."]}}